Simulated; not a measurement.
{"formula": "NbFeRuAl", "space_group": "F-43m", "property": "elastic stiffness", "method": {"name": "r²SCAN, from the stresses under strains of about 1% with the atoms relaxed, at 0 K", "program": "dft", "known_error": "In our tests of r²SCAN on semiconductors and insulators without moments, the bulk modulus was typically 6% from the measured one (167 crystals), and the shear modulus 4%, mostly too high (57). The strained cells have tetrahedra with Blöchl's correction."}, "notes": ["The constants are the independent ones, in Voigt's notation.", "The first three moduli are a polycrystal's, as Hill's means of Reuss's and Voigt's bounds, and they give the sound speeds and the Debye temperature. The hydrostatic bulk modulus is a single crystal's, in the limit of zero pressure. The minimum conductivity is Cahill's estimate of what vibrations alone would carry in the same solid fully disordered, at high temperature, and isn't the crystal's.", "An elastically stable crystal can still have unstable vibrations.", "The remaining notes are on the crystal's structure and ground state.", "r²SCAN puts the magnetic metals Cr, Fe and Co too low in energy beside many of their compounds, so one that has been made can seem unstable, most of all where that element is among its competing phases.", "In an intermetallic compound, boride, carbide or silicide of a transition metal, the gap in r²SCAN can be too wide as well as too narrow."], "structure": {"cell": {"a": 6.032}, "sites": [["Nb", "4a", 0, 0, 0], ["Fe", "4c", 0.25, 0.25, 0.25], ["Ru", "4d", 0.75, 0.75, 0.75], ["Al", "4b", 0.5, 0.5, 0.5]], "relaxed_in": "r²SCAN", "starting_structure": "a calculated one from the Open Quantum Materials Database"}, "values": {"bulk_modulus_GPa": 235, "shear_modulus_GPa": 135, "young_modulus_GPa": 341, "poisson_ratio": 0.26, "elastically_stable": true, "elastic_constants_GPa": {"C11": 417, "C12": 143, "C44": 134}, "density_g_per_cm3": 8.38, "hydrostatic_bulk_modulus_GPa": 235, "bulk_modulus_bounds_GPa": [235, 235], "shear_modulus_bounds_GPa": [135, 136], "universal_anisotropy_index": 0.0, "bulk_over_shear_modulus": 1.73, "young_moduli_along_x_y_z_GPa": [344, 344, 344], "linear_compressibilities_along_x_y_z_per_TPa": [1.42, 1.42, 1.42], "longitudinal_sound_speed_km_per_s": 7.04, "transverse_sound_speed_km_per_s": 4.02, "mean_sound_speed_km_per_s": 4.47, "debye_temperature_K": 556, "minimum_lattice_thermal_conductivity_W_per_m_K": 1.5}, "ground_state": {"method": "r²SCAN", "program": "dft", "energy_above_hull_meV_per_atom": 36, "magnetic_order": "none"}, "run_times": {"this_property": ["r²SCAN relaxation in a fixed cell for the elastic constants, 2 runs (4 atoms, 17×17×17 k-mesh, 4 steps): 16 s each on 16 vCPUs (AMD EPYC)."]}}